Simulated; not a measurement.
{"formula": "IrAl", "space_group": "Pm-3m", "property": "relaxed structure and ground state", "method": {"name": "rVV10", "program": "VASP 6.6.1", "in_general": "The crystal is relaxed with density functional theory in VASP, a plane-wave PAW code, using rVV10, a nonlocal van der Waals functional, with spin. DFT starts from a learned potential's guess (PET-MAD or PET-OMat) where that lies near the starting structure, and from the starting structure too where the guess goes far. A few collinear magnetic orders are tried wherever a moment survives, and the relaxation keeps the starting symmetry unless such an order lowers it. All this is at 0 K, for perfectly ordered crystals, without zero-point energy, spin–orbit coupling or a Hubbard U. VASP gives the energies, forces and stresses, and our own optimiser moves the atoms and the cell, with the stress corrected for the finite cutoff."}, "values": {"volume_Å3_per_atom": 14.01, "density_g_per_cm3": 12.99, "formation_energy_eV_per_atom": -0.895, "band_gap_eV": 0.0, "magnetic_order": "none"}, "structure": {"cell": {"a": 3.037}, "sites": [["Ir", "1a", 0, 0, 0], ["Al", "1b", 0.5, 0.5, 0.5]], "relaxed_in": "rVV10", "starting_structure": "a calculated one from the Open Quantum Materials Database", "before_relaxation": {"space_group": "Pm-3m", "cell": {"a": 2.998}, "sites": [["Ir", "1a", 0, 0, 0], ["Al", "1b", 0.5, 0.5, 0.5]]}}, "notes_on_the_results": {"notes": ["Relaxed IrAl: space group Pm-3m, 2 atoms in the primitive cell, 14.01 Å³ per atom, 12.99 g/cm³", "Neighbours: Ir has 8 Al at 2.63 Å and 6 Ir at 3.04 Å. Al has 8 Ir at 2.63 Å and 6 Al at 3.04 Å.", "Formation energy: −0.895 eV per atom, from fcc Ir (space group Fm-3m) and fcc Al (space group Fm-3m).", "Magnetism: no moments. No lower state came from starting with parallel spins.", "Band gap (rVV10): none, so it is a metal. Its electrons could fill whole bands, but these overlap the next by at least 1.32 eV. The density of states at the Fermi level, averaged over about 0.1 eV, is 0.23 per eV per atom."]}, "run_times": {"this_calculation": ["The learned potential PET-MAD, first guess at the structure, which DFT may not use (2 atoms): 12 s on 4 vCPUs (AMD EPYC).", "VASP, rVV10 single point, 3 runs (2 atoms, light settings): from 12 s (1,372 k-points) to 24 s (256 k-points, spin-polarised) on 16 vCPUs (AMD EPYC), summing to 50 s.", "The learned potential PET-OMat, finite-difference Hessian to precondition DFT's relaxation, 2 runs (2 atoms): 10 s each on 4 vCPUs (AMD EPYC).", "VASP, rVV10 relaxation, 2 runs (2 atoms, 3 steps): 37 s (4,000 k-points) and 56 s (13×13×13 k-mesh) on 16 vCPUs.", "VASP, rVV10 single point with band energies (2 atoms, 1,458 k-points, bands at 140 k-points): 16 s on 16 vCPUs (AMD EPYC).", "Together these used 45 vCPU-minutes."]}}